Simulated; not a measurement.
{"formula": "ZnS", "space_group": "P3m1", "property": "Bader charges", "method": {"name": "r²SCAN, with Bader's analysis of the density", "program": "our DFT code", "known_error": "In our tests on over 100 crystals, our DFT code's and VASP's mean charges of an element differed by 0.01 e in the median, and by about 0.3 e at most, in perchlorates, where our DFT code's match a calculation with all the electrons."}, "notes": ["A Bader charge is not an oxidation state: in a salt it's usually smaller, and in an alloy it also counts how the atoms share the space.", "Our own script averages the atoms' charges, and gives any maximum of the density on a bond between two like atoms of a non-metal or metalloid to those atoms.", "The remaining notes are on the crystal's structure and ground state.", "The gap in r²SCAN is typically 20 to 30% too narrow, by our tests."], "values": {"mean_charges_e": {"Zn": 0.97, "S": -0.97}, "mean_basin_volumes_Å3": {"Zn": 13.1, "S": 26.0}}, "structure": {"cell": {"a": 3.81, "c": 49.821}, "sites": [["Zn", "1a", 0, 0, 0], ["Zn", "1a", 0, 0, 0.1251], ["Zn", "1a", 0, 0, 0.3125], ["Zn", "1a", 0, 0, 0.4376], ["Zn", "1a", 0, 0, 0.6875], ["Zn", "1a", 0, 0, 0.8127], ["Zn", "1b", "1/3", "2/3", 0.0625], ["Zn", "1b", "1/3", "2/3", 0.25], ["Zn", "1b", "1/3", "2/3", 0.5], ["Zn", "1b", "1/3", "2/3", 0.6251], ["Zn", "1b", "1/3", "2/3", 0.8751], ["Zn", "1c", "2/3", "1/3", 0.1876], ["Zn", "1c", "2/3", "1/3", 0.375], ["Zn", "1c", "2/3", "1/3", 0.5625], ["Zn", "1c", "2/3", "1/3", 0.7501], ["Zn", "1c", "2/3", "1/3", 0.9375], ["S", "1a", 0, 0, 0.0468], ["S", "1a", 0, 0, 0.1719], ["S", "1a", 0, 0, 0.3593], ["S", "1a", 0, 0, 0.4844], ["S", "1a", 0, 0, 0.7344], ["S", "1a", 0, 0, 0.8595], ["S", "1b", "1/3", "2/3", 0.1095], ["S", "1b", "1/3", "2/3", 0.2968], ["S", "1b", "1/3", "2/3", 0.5468], ["S", "1b", "1/3", "2/3", 0.6719], ["S", "1b", "1/3", "2/3", 0.9219], ["S", "1c", "2/3", "1/3", 0.2344], ["S", "1c", "2/3", "1/3", 0.4219], ["S", "1c", "2/3", "1/3", 0.6095], ["S", "1c", "2/3", "1/3", 0.797], ["S", "1c", "2/3", "1/3", 0.9844]], "relaxed_in": "r²SCAN", "starting_structure": "a calculated one from the Materials Project"}, "ground_state": {"method": "r²SCAN", "program": "our DFT code", "energy_above_hull_meV_per_atom": 0, "magnetic_order": "none"}, "run_times": {"this_property": ["Our DFT code, r²SCAN single point with Bader charges (32 atoms, 100 k-points): 24 s on 16 vCPUs (AMD EPYC)."]}}